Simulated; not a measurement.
{"formula": "C4H16CoN11O3", "space_group": "C2/c", "property": "electric field gradients and quadrupole couplings", "method": {"name": "r²SCAN+rVV10", "program": "dft", "known_error": "In our tests on 74 crystals, 83 quadrupole couplings of various elements lay typically 10% from the measured ones, and within 25% four times in five, though small ones can be far off."}, "notes": ["The gradients are for atoms at rest. Vzz is the tensor's principal value of largest size. A coupling is the size of eQVzz/h, for the isotope's tabulated quadrupole moment Q (Stone, IAEA, INDC(NDS)-0833, 2021). A site's number counts its element's sites in the structure's order.", "Our tests had no ²H, and no ¹⁴N in a molecule. Where water or a CH₃, NH₃ or NH₄ group turns, a measured coupling is an average, and can be far smaller.", "The remaining notes are on the crystal's structure and ground state.", "r²SCAN makes azides too stable beside N₂. So an azide can seem stable though the real one would release energy by giving off N₂.", "In a crystal of molecules, the gap in r²SCAN+rVV10 was typically 35 to 45% narrower than by G₀W₀ in our tests."], "caution": "Some of these results are doubtful; see the notes after them.", "values": {"sites": {"Co": {"Vzz_1e21_V_per_m2": 1.68, "asymmetry": 0.58, "Vzz_axis": "towards a neighbouring N", "isotope": "59Co", "quadrupole_coupling_size_MHz": 17.0, "highest_NQR_line_MHz": 3.52}, "C1": {"Vzz_1e21_V_per_m2": 2.99, "asymmetry": 0.27}, "C2": {"Vzz_1e21_V_per_m2": 2.93, "asymmetry": 0.3}, "O1": {"Vzz_1e21_V_per_m2": 21.1, "asymmetry": 0.93, "isotope": "17O", "quadrupole_coupling_size_MHz": 13.0, "highest_NQR_line_MHz": 3.49}, "O2": {"Vzz_1e21_V_per_m2": 21.7, "asymmetry": 0.84, "isotope": "17O", "quadrupole_coupling_size_MHz": 13.5, "highest_NQR_line_MHz": 3.65}, "N1": {"Vzz_1e21_V_per_m2": -0.171, "asymmetry": 0.44, "isotope": "14N", "quadrupole_coupling_size_MHz": 0.084, "highest_NQR_line_MHz": 0.073}, "N2": {"Vzz_1e21_V_per_m2": 6.35, "asymmetry": 0.41, "isotope": "14N", "quadrupole_coupling_size_MHz": 3.14, "highest_NQR_line_MHz": 2.68}, "N3": {"Vzz_1e21_V_per_m2": -4.09, "asymmetry": 0.67, "isotope": "14N", "quadrupole_coupling_size_MHz": 2.02, "highest_NQR_line_MHz": 1.85}, "N4": {"Vzz_1e21_V_per_m2": -4.58, "asymmetry": 0.49, "isotope": "14N", "quadrupole_coupling_size_MHz": 2.26, "highest_NQR_line_MHz": 1.98}, "N5": {"Vzz_1e21_V_per_m2": -1.12, "asymmetry": 1.0, "isotope": "14N", "quadrupole_coupling_size_MHz": 0.552, "highest_NQR_line_MHz": 0.551}, "N6": {"Vzz_1e21_V_per_m2": -3.69, "asymmetry": 0.27, "isotope": "14N", "quadrupole_coupling_size_MHz": 1.82, "highest_NQR_line_MHz": 1.49}, "H1": {"Vzz_1e21_V_per_m2": 3.25, "asymmetry": 0.06, "isotope": "2H", "quadrupole_coupling_size_MHz": 0.224, "highest_NQR_line_MHz": 0.171}, "H2": {"Vzz_1e21_V_per_m2": 3.23, "asymmetry": 0.06, "isotope": "2H", "quadrupole_coupling_size_MHz": 0.223, "highest_NQR_line_MHz": 0.171}, "H3": {"Vzz_1e21_V_per_m2": 3.05, "asymmetry": 0.07, "isotope": "2H", "quadrupole_coupling_size_MHz": 0.211, "highest_NQR_line_MHz": 0.162}, "H4": {"Vzz_1e21_V_per_m2": 2.6, "asymmetry": 0.05, "isotope": "2H", "quadrupole_coupling_size_MHz": 0.18, "highest_NQR_line_MHz": 0.137}, "H5": {"Vzz_1e21_V_per_m2": 3.45, "asymmetry": 0.07, "isotope": "2H", "quadrupole_coupling_size_MHz": 0.238, "highest_NQR_line_MHz": 0.183}, "H6": {"Vzz_1e21_V_per_m2": 2.75, "asymmetry": 0.03, "isotope": "2H", "quadrupole_coupling_size_MHz": 0.19, "highest_NQR_line_MHz": 0.144}, "H7": {"Vzz_1e21_V_per_m2": 2.66, "asymmetry": 0.07, "isotope": "2H", "quadrupole_coupling_size_MHz": 0.184, "highest_NQR_line_MHz": 0.141}, "H8": {"Vzz_1e21_V_per_m2": 2.71, "asymmetry": 0.06, "isotope": "2H", "quadrupole_coupling_size_MHz": 0.187, "highest_NQR_line_MHz": 0.143}}}, "structure": {"cell": {"a": 13.459, "b": 9.372, "c": 9.232, "beta": 100.02}, "sites": [["Co", "4e", 0, 0.1986, 0.25], ["C", "8f", 0.1614, 0.1319, 0.1043], ["C", "8f", 0.1847, 0.2778, 0.1714], ["O", "4e", 0, 0.8018, 0.25], ["O", "8f", 0.0538, 0.3986, 0.8528], ["N", "4e", 0, 0.669, 0.25], ["N", "8f", 0.078, 0.1877, 0.4485], ["N", "8f", 0.0869, 0.3428, 0.1857], ["N", "8f", 0.0944, 0.0587, 0.1919], ["N", "8f", 0.1262, 0.2889, 0.4994], ["N", "8f", 0.1742, 0.3832, 0.5533], ["H", "8f", 0.0543, 0.3792, 0.0842], ["H", "8f", 0.0619, 0.0283, 0.6361], ["H", "8f", 0.0954, 0.4307, 0.2527], ["H", "8f", 0.1193, 0.1434, -0.0075], ["H", "8f", 0.1358, 0.0222, 0.2876], ["H", "8f", 0.2241, 0.3445, 0.1029], ["H", "8f", 0.2299, 0.07, 0.1018], ["H", "8f", 0.2304, 0.2685, 0.2806]], "relaxed_in": "r²SCAN+rVV10", "starting_structure": "a measured one from the Crystallography Open Database"}, "ground_state": {"method": "r²SCAN+rVV10", "program": "dft", "energy_above_hull_meV_per_atom": 275, "magnetic_order": "none"}, "notes_on_the_results": {"notes": ["By Löwdin's projections, Co's d orbitals hold 7.46 electrons, and dxy + dx²−y² − (dxz + dyz)/2 − dz² is −0.02, with z along the axis of Vzz. These counts move charge from anions to cations, so they compare only between sites with like neighbours, and to about 0.03 electron. A positive imbalance makes Vzz more positive, but uneven p orbitals, which aren't counted, often outweigh it.", "Where the asymmetry is near 1, Vzz's sign and axis say little."]}, "run_times": {"this_property": ["r²SCAN+rVV10 single point with electric field gradients (70 atoms, 75 k-points): 32 s on 16 vCPUs (Intel Xeon).", "r²SCAN+rVV10 single point (70 atoms, 75 k-points): 58 s on 16 vCPUs (Intel Xeon).", "Together these used 24 vCPU-minutes."]}}